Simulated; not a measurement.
{"formula": "Mg3Bi2", "space_group": "P-3m1", "property": "point defect", "of": {"defect": "Te on Bi's site"}, "method": {"name": "r²SCAN+rVV10 supercell at one k-point, searched from several starting structures in PBEsol, corrected for its size, and set against HSE06's band edges", "program": "VASP 6.6.1, with our DFT code for the band edges and the permittivity, and pydefect 0.10.1 for the correction"}, "notes": ["Only the nearest neighbours are listed, so longer bonds may be left out.", "The remaining notes are on the crystal's structure and ground state.", "Without spin–orbit coupling, the gap in r²SCAN+rVV10 of a compound of Pb, Bi or Po can be far wider than the real one, as it is in PbTe and Bi₂Te₃.", "With spin–orbit coupling a gap in r²SCAN+rVV10 is usually too narrow, so it needn't be nearer the real one than the gap without."], "caution": "Some of these results are doubtful; see the notes after them.", "values": {"host_band_gap_eV": 0.24, "stable_charges": [1, 0], "transition_levels": [{"charges": "+1/0", "above_valence_band_eV": 0.24, "below_conduction_band_eV": 0.0, "kind": "shallow donor"}], "formation_energy_with_fermi_level_at_valence_band_top_eV": {"+1": 0.1, "0": 0.34}, "formation_energy_with_fermi_level_in_mid_gap_eV": 0.22, "growth_for_these_energies": {"favours_the_defect": "most", "chemical_potentials_from_elements_at_0_K_eV": {"Te": -2.06, "Bi": -0.78}, "in_equilibrium_with": ["elemental Mg", "solid MgTe from the Materials Project"]}}, "structure": {"cell": {"a": 4.647, "c": 7.373}, "sites": [["Mg", "1a", 0, 0, 0], ["Mg", "2d", "1/3", "2/3", 0.3711], ["Bi", "2d", "1/3", "2/3", 0.7773]], "relaxed_in": "r²SCAN+rVV10", "starting_structure": "a calculated one from the Materials Project"}, "ground_state": {"method": "r²SCAN+rVV10", "program": "our DFT code", "energy_above_hull_meV_per_atom": 0, "magnetic_order": "none"}, "notes_on_the_results": {"notes": ["Charges from +1 to −1 were calculated, in a supercell of 50 atoms whose images lie 10.9 Å apart. There, at one mean-value k-point, away from Γ, VASP relaxed ten defect structures with PBEsol, and then, with r²SCAN+rVV10, the best at each charge that the defect held. A relaxation stops, often at its first step in the second functional, once it is predicted to gain under 4 meV more in the first or 8 meV in the second, and that gain is counted. One that runs out of steps may have up to 50 meV left. The size correction (after Kumagai and Oba) uses a static permittivity of 27 to 31 by axis, from our DFT code's perturbation theory with r²SCAN. That functional gives this crystal a direct gap of only 0.47 eV, so the permittivity is a rough one, from a coarse k-mesh that avoids the points of high symmetry.", "Aligned by the mean electrostatic potential, HSE06's valence-band top lies 0.14 eV below r²SCAN+rVV10's, and its conduction-band bottom 0.08 eV below r²SCAN+rVV10's, whose gap is 0.19 eV with the supercell's settings. Spin–orbit coupling is left out, and may narrow that gap by up to about 1 eV. Unless it is said below, a deep level stays put while those edges move, so its depth changes by that edge's shift.", "The level (+1/0) is shallow: no deeper state of its electron was found by a search that began in PBEsol, and a hydrogen-like model with a calculated band mass of 0.18 free-electron masses binds it by under 0.01 eV.", "At a charge of +1, it has 7 Mg at 2.87 to 3.37 Å, where Bi had 7 Mg at 2.90 to 3.15 Å.", "At a charge of −1 the extra electrons spread widely from each of the search's usual starting structures that settled in PBEsol, whose conduction band lies too low. So four distorted starting structures were relaxed again at a k-point where that band lies 0.52 eV higher. None gave a settled structure with those electrons localised in the gap. A DX centre isn't ruled out.", "The remaining notes are on the crystal's structure and ground state.", "Spin–orbit coupling takes the ground state's density of states at the Fermi level from 0.00 to 0.03 per eV per atom."], "on_the_method": {"known_error": "Twenty donors' levels were 0.15 eV from measured ones on average, but the seven deeper than 0.1 eV were 0.4 off and the worst 1.4; formation energies were 0.5 eV off for Schottky and Frenkel pairs, nearly all in halides, and a like calculation of neutral oxygen vacancies was 0.8 eV off."}}, "run_times": {"this_property": ["Our DFT code, r²SCAN single point, 2 runs (5 atoms): 4 s (75 k-points) and 11 s (320 k-points) on 4 vCPUs (Intel Xeon).", "Our DFT code, r²SCAN single point with band energies, 4 runs (5 atoms, 240 k-points): from 4 s (bands at 4 k-points) to 10 s (bands at 118 k-points) on 4 vCPUs, summing to 24 s.", "Our DFT code, HSE06 single point with band energies, 4 runs (5 atoms, 144 k-points): from 16 s (bands at 2 k-points) to 49 s (bands at 4 k-points) on 16 vCPUs, summing to 2.3 min.", "Our DFT code, r²SCAN single point with band energies (5 atoms, 196 k-points, bands at 4 k-points): 6 s on 4 vCPUs (Intel Xeon).", "Our DFT code, r²SCAN DFPT permittivity and Born charges with their ground state (5 atoms, 75 k-points): 2.3 min on 4 vCPUs (Intel Xeon).", "Our DFT code, r²SCAN DFPT Γ-point phonons with their ground state (5 atoms, 75 k-points): 4.1 min on 4 vCPUs (Intel Xeon).", "pydefect, finite-size charge corrections, 9 runs: 2 to 3 s each on 4 vCPUs (AMD EPYC), summing to 21 s.", "Its runs, timed or not, include those on the perfect crystal, and any on an element, but not those behind its hull of competing phases."]}}